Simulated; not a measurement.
{"formula": "YCuSe2", "space_group": "P2/m", "property": "point defect", "of": {"defect": "Cu vacancy"}, "method": {"name": "HSE06 supercell at one k-point, with the atoms held where r²SCAN left them after a search in PBEsol, and corrected for its size", "program": "VASP 6.6.1, with our DFT code for the band gap and the permittivities, and pydefect 0.10.1 for the correction"}, "notes": ["Charges from +1 to −1 were calculated, in a supercell of 48 atoms whose images lie 9.5 Å apart. There, at one mean-value k-point, away from Γ, VASP relaxed five defect structures with PBEsol, and then, with r²SCAN, the best at each charge that the defect held. A relaxation stops, often at its first step in the second functional, once it is predicted to gain under 4 meV more in the first or 8 meV in the second, and that gain is counted. One that runs out of steps may have up to 50 meV left. The size correction (after Kumagai and Oba) uses a static permittivity of 11.6 to 17.1 by axis.", "A shallow level's depth isn't the hybrid's own, since the model takes its mass and permittivity from the study in r²SCAN.", "The remaining notes are on the crystal's structure and ground state.", "r²SCAN puts Cu's and Ag's filled d levels too high, so such a compound's gap is typically 0.6 to 1.1 eV too narrow, and can close."], "caution": "Some of these results are doubtful; see the notes after them.", "structure": {"cell": {"a": 6.448, "b": 4.07, "c": 7.048, "beta": 91.22}, "sites": [["Y", "1a", 0, 0, 0], ["Y", "1f", 0, 0.5, 0.5], ["Cu", "2m", 0.3663, 0, 0.3397], ["Se", "2m", 0.2532, 0, 0.6718], ["Se", "2n", 0.2557, 0.5, 0.1711]], "relaxed_in": "r²SCAN", "starting_structure": "a calculated one from the Alexandria database"}, "values": {"host_band_gap_eV": 1.61, "stable_charges": [0, -1], "transition_levels": [{"charges": "0/-1", "above_valence_band_eV": 0.03, "below_conduction_band_eV": 1.58, "kind": "shallow acceptor"}]}, "ground_state": {"method": "r²SCAN", "program": "our DFT code", "energy_above_hull_meV_per_atom": 7, "magnetic_order": "none"}, "notes_on_the_results": {"notes": ["VASP then ran HSE06 on two of the defect's structures and on the perfect cell, with the atoms held. Those are the states that were stable in r²SCAN or might become so, and the hybrid hasn't tested any other charge. The valence-band top is the perfect cell's highest level, moved by r²SCAN's step from its k-point to the true top, and the gap of 1.6 eV is HSE06's by our DFT code.", "As the Fermi level rises through the gap, the defect's charge goes from 0 to −1. (0/−1) is shallow: no deeper state of its hole was found, and a hydrogen-like model with a calculated band mass of 0.5 free-electron masses binds it by roughly 0.03 eV. No positive state was found to be stable in the gap.", "Counting from the valence-band top, the study from r²SCAN's energies, in the same gap, has (0/−1) shallow, about 0.03 eV from the valence-band top by a hydrogen-like model.", "At a charge of −1, its 4 nearest Se (at first 2.46 Å away) move about 0.05 Å outwards, and its nearest Cu (at first 2.81 Å away) moves about 0.05 Å inwards.", "In HSE06 some of the charge is in a band at a charge of 0, so that state is left out.", "These further numbers aren't settled. A state at a charge of 0 isn't counted, since some of the charge is in a band. If it is counted, then by HSE06's own states, at 0 and −1, (0/−1) lies 0.09 eV above the valence-band top. The energy of so spread a hole depends on the cell. At its one k-point, the perfect crystal's highest filled level lies 0.14 eV below the valence-band top, and the hole gains up to 0.12 eV by exchange with itself.", "Another form of this crystal is 4 meV per atom lower, so this one may be unstable to a distortion that this supercell can't hold."], "on_the_method": {"known_error": "This sort of defect wasn't checked systematically, but donors' levels deeper than 0.1 eV were 0.3 eV from measured ones on average, and anion vacancies' 0.5 eV."}}, "run_times": {"this_property": ["Our DFT code, r²SCAN single point (8 atoms, 48 k-points): 9 s on 4 vCPUs (Intel Xeon).", "Our DFT code, HSE06 single point with band energies (8 atoms, 105 k-points, bands at 3 k-points): 3.4 min on 16 vCPUs (Intel Xeon).", "Our DFT code, r²SCAN single point with band energies (8 atoms, 96 k-points, bands at 4 k-points): 24 s on 4 vCPUs (Intel Xeon).", "Our DFT code, r²SCAN DFPT Γ-point phonons, permittivity and Born charges with their ground state (8 atoms, 128 k-points, 432-point k-mesh for the density and further k-points of its own for the field's response): 4.1 min on 16 vCPUs (Intel Xeon).", "pydefect, finite-size charge corrections, 5 runs: 2 to 3 s each on 4 vCPUs (AMD EPYC), summing to 13 s.", "Its runs, timed or not, include those on the perfect crystal, and the semilocal search for the defect's structures."]}}